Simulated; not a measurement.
{"material": "amorphous Si₅₉Al₃₆Ti₅ oxide", "family": "silicate, aluminate and oxynitride glasses", "design": {"Al": 36, "Mg": 0, "Sr": 0, "La": 0, "Y": 0, "Sc": 0, "Ta": 0, "Ti": 5, "nitrogen": 0}, "nominal_atomic_percent": {"Si": 20.92, "Al": 12.77, "Ti": 1.77, "O": 64.54}, "method": "A learned potential (a NEP fitted to r²SCAN) cooled 16 melts of about 401 atoms from 3770 K at 7 K/ps in LAMMPS. Anions were kept from pairing in the melts, and any percentage of N in the name is of the anions. The densities and neighbours are the potential's, at 300 K, over the 16 that stayed amorphous. The mean coordination counts the anions around a cation, which lie within 2.4 Å of Al, 2.1 Å of Si and 2.55 Å of Ti. The neighbours are counted in the same way. The rest are means over small cells, which the potential quenched faster. r²SCAN in the DFT code relaxed the atoms without spin, in a cell whose volume the potential had set, and HSE06 was run on the result. A gap lies between a cell's highest filled and lowest empty levels at Γ, so tail and defect states count. The formation energy is from the elements' crystals and O₂ and N₂ molecules, with no correction. The quench is many orders of magnitude faster than any real melt's, and the glass has no hydrogen or pores, so a deposited film may be denser or lighter. This composition may crystallise or unmix when it is really melted.", "check_against_measurements": {"summary": "This method's density was compared with 56 measurements on bulk silicate, aluminate and oxynitride glasses, of which 23 were new after the potential's last refit. It was 4% low on average and 11% low at worst, in the only glass with Ta, and a change between two glasses was off by 3.7% (root mean square). Only one glass had Ti, and every one with nitrogen also had Mg, Sr, Sc, Y or La. The number density is the same quantity over the known mean mass, so it has the same errors. No deposited film was compared, and nor was any gap, formation energy or coordination number.", "properties": {"density": {"bar": "met", "least_change_taken_as_resolved": "8%"}, "number density": {"bar": "met", "least_change_taken_as_resolved": "8%"}}}, "density_g_per_cm3": {"mean": 2.407, "standard_error": 0.011}, "atoms_per_nm3": {"mean": 70.72, "standard_error": 0.328}, "mean_coordination": {"mean": 4.11, "standard_error": 0.007}, "formation_energy_ev_per_atom": {"mean": -2.97, "standard_error": 0.009}, "r2scan_gap_ev": {"mean": 3.46, "standard_error": 0.167}, "hse06_gap_ev": {"mean": 4.861, "standard_error": 0.164}, "each_glass_density_g_per_cm3": [2.418, 2.43, 2.314, 2.449, 2.398, 2.356, 2.468, 2.384, 2.372, 2.356, 2.409, 2.395, 2.422, 2.458, 2.473, 2.408], "neighbours": {"Al": {"O": {"number": 4.194, "distance_angstrom": 1.801}}, "Si": {"O": {"number": 4.001, "distance_angstrom": 1.628}}, "Ti": {"O": {"number": 4.798, "distance_angstrom": 1.936}}}, "small_cells": {"asked": 6, "relaxed": 6, "with_hse06": 6, "whose_relaxation_ended_early": 0, "with_crystalline_order": 0}, "run_times": ["a learned potential's quench at 7 K/ps in LAMMPS, 4 melts to a run, 4 runs (398 to 403 atoms): 3,906 to 4,817 s each on 4 vCPUs (AMD EPYC).", "a learned potential's quench of 6 small cells in LAMMPS (79 atoms): 207 s on 4 vCPUs (AMD EPYC).", "r²SCAN relaxation, 6 runs (79 atoms): 20 to 67 s each on 16 vCPUs (AMD EPYC, Intel Xeon).", "r²SCAN single point, 6 runs (79 atoms): 6 to 21 s each on 16 vCPUs (AMD EPYC, Intel Xeon).", "HSE06 single point, 6 runs (79 atoms): 14 to 31 s each on 16 vCPUs (AMD EPYC, Intel Xeon)."]}